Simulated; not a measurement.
{"material": "amorphous Si₁₄Ge₅Se₈₁", "nominal_atomic_percent": {"Ge": 5.0, "Se": 81.0, "Si": 14.0}, "how_its_cells_were_made": "A learned potential (a NEP) cooled 6 melts of about 100 atoms (starting temperature 1200 K) at 0.7 K/ps, under 0.3 GPa, and another, PET-MAD, annealed them. VASP, in r²SCAN+rVV10 without spin, then relaxed each glass's atoms and volume at 0 K. The melts were cooled under a load, which was chosen to bring six trial glasses near their measured densities. So fast a quench leaves more disorder than a real glass has, and the composition may really crystallise or unmix.", "cells": 6, "density": {"method": "The volume that VASP's r²SCAN+rVV10 gave after the learned potential's quench.", "known_error": "It was about 4% under the measured density in 32 chalcogenide glasses and films.", "g_per_cm3": 3.86}, "thermal_conductivity": {"method": "Calculated by the harmonic theory of Allen and Feldman, in r²SCAN+rVV10 without spin, by our plane-wave PAW DFT code. That relaxed each cell's atoms again at its volume, to 0.003 eV/Å, and found its force constants by perturbation theory, at 300 eV and Γ. They were interpolated to 4×4×4 wavevectors, with the long-ranged forces of the Born charges. A mode's diffusivity sums its couplings to the others by the heat flux, and we gave that sum's delta function a Gaussian's standard deviation of 0.4 to 0.41 meV, which is four spacings of the lower half of the modes. The modes have Bose–Einstein statistics, and the structure is frozen at every temperature. Anharmonicity, the long free paths of sound waves, any electrons' heat and a film's interfaces are left out.", "known_error": "It usually reads low, and it failed its check on changes. For about 35 chalcogenide glasses and films at room temperature, it gave a median of about 0.75 of the measured value, and 0.6 to 1.15 for eight in ten. Most bulk selenides read about 0.7, as did Ge₂Sb₂Te₅, the best-measured film, while one laboratory's films and two Te-rich glasses mostly read high. It followed the changes among bulk Ge–Ga–Se glasses, but among like tellurides it did worse than assuming none. Other temperatures are unchecked, and many such glasses soften or crystallise below 600 K.", "numerical_tests": "In tests on about ten chalcogenide cells, another k-point moved the value at 300 K by up to 4%, and the recommended 500 eV by about 1% at most. Leaving out the Born charges' forces lowered it by 2 to 6%. VASP's force constants, with our own sum, gave 7% more in one cell. Twice the atoms moved GeSe₂'s by −1 ± 3%.", "at_300_k_w_per_m_k": 0.124, "its_standard_error_over_the_cells": 0.002, "by_cell_at_300_k_w_per_m_k": {"1": 0.129, "2": 0.13, "3": 0.119, "4": 0.126, "5": 0.119, "6": 0.122}, "thermal_diffusivity_at_300_k_mm2_per_s": 0.1, "by_temperature_w_per_m_k": {"100 K": 0.112, "150 K": 0.118, "200 K": 0.121, "250 K": 0.123, "300 K": 0.124, "400 K": 0.125, "500 K": 0.126, "600 K": 0.126}}, "minimum_thermal_conductivity": {"method": "Cahill and Pohl's formula, for comparison, with the speeds of sound from Voigt's averages of VASP's r²SCAN+rVV10 elastic constants. For those a learned potential proposed how the ions follow a strain.", "known_error": "It reads high. For about 35 chalcogenides, the value at 300 K was a median 1.3 times the measured one, and 1.1 to 2.1 for eight in ten. Such cells' Young's moduli average about 14% under the measured ones, so the speeds are probably a little low.", "longitudinal_and_transverse_speeds_km_per_s": [2.06, 1.1], "at_300_k_w_per_m_k": 0.24, "at_high_temperature_w_per_m_k": 0.24}, "thermodynamics": {"method": "Our harmonic sums over the same r²SCAN+rVV10 modes of our DFT code, at constant volume.", "known_error": "They weren't checked against measurements. They leave out anharmonicity, expansion, the glass transition and the configurational entropy.", "heat_capacity_j_per_g_k": {"100 K": 0.225, "150 K": 0.271, "200 K": 0.297, "250 K": 0.312, "300 K": 0.322, "400 K": 0.333, "500 K": 0.338, "600 K": 0.341}, "vibrational_entropy_at_300_k_j_per_k_and_mole_of_atoms": 39.9, "zero_point_energy_mev_per_atom": 31.6}, "vibrations": {"method": "Our sums over the same harmonic r²SCAN+rVV10 modes and Allen–Feldman diffusivities of our DFT code, with the cells pooled. A participation ratio is 1 where all atoms share a mode's energy equally.", "known_error": "They weren't checked against measurements. In four cells of various glasses, VASP's wavenumbers agreed within about 5 cm⁻¹ (root mean square). So small a cell describes the lowest band poorly, and overstates a localised mode's participation ratio.", "columns": ["per cent of the modes", "their mean diffusivity in mm²/s", "per cent of the conductivity at 300 K", "their mean participation ratio at Γ", "per cent of the infrared intensity at Γ, by the Born charges of every cell"], "by_wavenumber_per_cm": {"0 to 50": [18.3, 0.256, 50.7, 0.41, 0.5], "50 to 100": [22.4, 0.134, 32.1, 0.4, 2.1], "100 to 150": [17.0, 0.063, 11.3, 0.3, 2.4], "150 to 200": [4.6, 0.008, 0.4, 0.1, 1.0], "200 to 250": [11.0, 0.009, 1.0, 0.08, 6.2], "250 to 300": [12.2, 0.009, 1.1, 0.07, 13.1], "300 to 350": [1.3, 0.003, 0.0, 0.03, 2.2], "350 to 400": [3.2, 0.043, 1.1, 0.05, 28.6], "400 to 450": [5.9, 0.039, 1.8, 0.06, 33.9], "450 to 500": [4.2, 0.017, 0.5, 0.05, 10.1]}}, "dielectric_response": {"method": "Perturbation theory in r²SCAN+rVV10 by our DFT code, on one shifted k-point, with the ions' part from the harmonic modes at Γ. One soft mode can dominate that part in a cell, so these are medians over every cell.", "known_error": "These weren't checked against measurements, and defect levels in a quenched cell's gap can inflate them. In 99 chalcogenide cells the electronic constant was a median 6% above that of a method in VASP, and the static one 9%. In cell 6, the program warned that the k-points may be too few for this response.", "electronic_dielectric_constant": 5.98, "static_dielectric_constant": 7.37, "mean_born_charges_e": {"Ge": 2.32, "Se": -0.54, "Si": 2.3}}, "run_times": ["r²SCAN+rVV10 relaxation, perturbation theory with a field and Allen–Feldman sums in our DFT code, 6 runs (100 atoms): 1,009 to 1,264 s each on 16 vCPUs (AMD EPYC)."]}